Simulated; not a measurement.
{"formula": "Mg5GeBr12", "space_group": "C2/m", "property": "Bader charges", "method": {"name": "r²SCAN+rVV10, with Bader's analysis of the density", "program": "our DFT code", "known_error": "In our tests on over 100 crystals, our DFT code's and VASP's mean charges of an element differed by 0.01 e in the median, and by about 0.3 e at most, in perchlorates, where our DFT code's match a calculation with all the electrons."}, "notes": ["Sites are numbered by element in the order of the structure's list, and are given only where an element's atoms differ by 0.05 e or more.", "A Bader charge is not an oxidation state: in a salt it's usually smaller, and in an alloy it also counts how the atoms share the space.", "Our own script averages the atoms' charges, and gives any maximum of the density on a bond between two like atoms of a non-metal or metalloid to those atoms.", "The remaining notes are on the crystal's structure and ground state.", "The gap of a halide in r²SCAN+rVV10 is typically 25 to 35% too narrow, by our tests."], "values": {"mean_charges_e": {"Mg": 1.71, "Ge": 1.0, "Br": -0.8}, "charges_of_unlike_sites_e": {"Br1": -0.74, "Br2": -0.86, "Br3": -0.86, "Br4": -0.74}, "mean_basin_volumes_Å3": {"Mg": 5.9, "Ge": 17.1, "Br": 36.5}}, "structure": {"cell": {"a": 6.69, "b": 11.588, "c": 12.74, "beta": 100.08}, "sites": [["Mg", "2a", 0, 0, 0], ["Mg", "4g", 0, 0.3335, 0], ["Mg", "4h", 0, 0.1667, 0.5], ["Ge", "2d", 0, 0.5, 0.5], ["Br", "4i", 0.193, 0, 0.6227], ["Br", "4i", 0.3731, 0, 0.119], ["Br", "8j", 0.1273, 0.1666, 0.8817], ["Br", "8j", 0.2148, 0.3261, 0.6227]], "relaxed_in": "r²SCAN+rVV10", "starting_structure": "a calculated one from the Alexandria database"}, "ground_state": {"method": "r²SCAN+rVV10", "program": "our DFT code", "energy_above_hull_meV_per_atom": 6, "magnetic_order": "none"}, "run_times": {"this_property": ["Our DFT code, r²SCAN+rVV10 single point with Bader charges (18 atoms, 105 k-points): 15 s on 16 vCPUs (Intel Xeon)."]}}